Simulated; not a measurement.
{"formula": "CuMnIn2Te4", "space_group": "I-42m", "property": "plasma frequency and Fermi velocity", "method": {"name": "r²SCAN+rVV10", "program": "The DFT code and BoltzTraP2 26.3.1", "known_error": "In our tests on 28 metals, its plasma frequencies missed the measured ones by 13% in the median and were mostly too high, most of all in the magnets Fe and FeSn, at 1.7 and 2.6 times the measured."}, "notes": ["BoltzTraP2 interpolated the bands from 210 irreducible k-points. The sums over the Fermi surface are at 300 K, without spin–orbit coupling. The plasma frequency is Drude's, unscreened. All electrons are taken to have one mean free path λ, which isn't calculated. Correlations that make electrons heavier are left out.", "These are the figures of the magnetic order that is given, and can change much with that order.", "The remaining notes are on the crystal's structure and ground state.", "r²SCAN+rVV10 can give a metal moments that are too large, or that the real one lacks, and can choose the wrong order."], "structure": {"cell": {"a": 6.385, "c": 12.555}, "sites": [["Cu", "2a", 0, 0, 0], ["Mn", "2b", 0, 0, 0.5], ["In", "4d", 0, 0.5, 0.25], ["Te", "8i", 0.2425, 0.2425, 0.109]], "relaxed_in": "r²SCAN+rVV10", "starting_structure": "a calculated one from the Alexandria database"}, "values": {"plasma_frequency_eV": 2.14, "rms_fermi_velocity_1e5_m_per_s": 3.62, "resistivity_times_mean_free_path_1e-16_ohm_m2": 45.3, "lowest_plasma_frequency_eV": 2.11, "highest_plasma_frequency_eV": 2.2, "resistivity_times_mean_free_path_along_best_axis_1e-16_ohm_m2": 42.9, "resistivity_times_mean_free_path_along_worst_axis_1e-16_ohm_m2": 46.6, "spin_polarisation_of_current_percent": -22}, "ground_state": {"method": "r²SCAN+rVV10", "program": "dft", "energy_above_hull_meV_per_atom": 104, "magnetic_order": "ferromagnetic"}, "notes_on_the_results": {"notes": ["The plasma frequency is 2.11 eV in the ab plane and 2.20 along c, with a root mean square of 2.14.", "The resistivity times λ is 46.6 × 10⁻¹⁶ Ω m² in the ab plane and 42.9 along c, with a harmonic mean of 45.3.", "The mean plasma frequency is 1.33 eV for the majority spin and 1.68 eV for the minority spin, which add in squares. In these sums the two spins have 0.06 and 0.37 states per eV and atom, with root-mean-square velocities of 6.27 and 3.03 × 10⁵ m/s. With one relaxation time, the current's spin polarisation is 22%, in favour of the minority spin."]}, "run_times": {"this_property": ["r²SCAN+rVV10 single point with band energies, 5 runs (8 atoms, 8×8×8 k-mesh, spin-polarised): from 21 s (bands at 38 k-points) to 53 s (bands at 320 k-points) on 16 vCPUs (AMD EPYC), summing to 3.0 min.", "BoltzTraP2, band interpolation and Boltzmann transport, 3 runs (8 atoms, 6 bands): from 3 s (89 irreducible k-points) to 5 s (210 irreducible k-points) on 4 vCPUs (AMD EPYC), summing to 12 s.", "Together these used 49 vCPU-minutes."]}}